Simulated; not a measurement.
{"formula": "Ca2Ni3PtP4", "space_group": "P-4m2", "property": "optical response and colour of a metal", "method": {"name": "r²SCAN", "program": "dft", "known_error": "In our tests on 21 metals, its reflectance near 633 nm missed the measured one by 4 percentage points in the median, but by 19 to 28 in copper, TiN and AuAl₂, and in an earlier test by 38 in VN."}, "notes": ["The spectrum is that of independent particles, without local fields or spin–orbit coupling. The free electrons' damping isn't calculated, but taken as 0.1 eV. The transitions between bands are smeared by 0.1 eV, and their lifetimes, which would smooth peaks and dips, are left out.", "A reflectance is a flat surface's at normal incidence, and the colour is that of its mirror reflection in daylight. They and ε are means over polarisations. The film is free-standing and has that mean ε, and the sunlight is AM1.5G. The sphere is far smaller than the wavelength, and a value for a range is a mean over photon energy.", "The lowest plasmon is taken as the first energy at which ε₁ rises through zero with an ε₂ under 2, or under 5 if that zero is sharp. The strongest peak of energy loss can lie far higher. Over 8 eV ε₁ often grazes zero, so the plasmon can be many eV wide, and another zero could have counted. Its energy hasn't been tested against measurement."], "values": {"unscreened_plasma_energy_of_free_electrons_eV": 3.75, "least_unscreened_plasma_energy_over_polarisations_eV": 3.1, "polarisation_of_plasmon_and_onset": "across c", "lowest_plasmon_eV": 18.35, "interband_onset_eV": null, "reflectance_percent": {"450 nm": 35, "550 nm": 52, "633 nm": 58, "650 nm": 59}, "permittivity_at_633_nm": {"ε1": -6.3, "ε2": 14}, "interband_ε2": {"0.5 eV": 49, "0.75 eV": 37, "1 eV": 40, "1.25 eV": 25, "1.5 eV": 21, "2 eV": 13, "3 eV": 9.0, "5 eV": 7.9}, "plasmonic_quality_−ε1/ε2_at_633_nm": 0.44, "colour_CIELAB": {"L*": 77, "a*": 1, "b*": 17, "C*": 17}, "sunlight_absorbed_by_an_opaque_piece_percent": 43, "daylight_through_a_10_nm_film_percent": 38, "width_of_hyperbolic_range_eV": 0.0, "absorption_of_a_small_sphere_in_water_um2_per_um3": {"400 to 700 nm": 24, "700 to 1350 nm": 6.0}, "mean_interband_ε2_from_800_to_2500_nm": 33}, "structure": {"cell": {"a": 4.004, "c": 9.327}, "sites": [["Ca", "2g", 0, 0.5, 0.2595], ["Ni", "1a", 0, 0, 0], ["Ni", "2g", 0, 0.5, 0.6144], ["Pt", "1b", 0.5, 0.5, 0], ["P", "1c", 0.5, 0.5, 0.5], ["P", "1d", 0, 0, 0.5], ["P", "2g", 0, 0.5, 0.8559]], "relaxed_in": "r²SCAN", "starting_structure": "a calculated one from the Alexandria database"}, "ground_state": {"method": "r²SCAN", "program": "dft", "energy_above_hull_meV_per_atom": 90, "magnetic_order": "none"}, "notes_on_the_results": {"notes": ["The free electrons' plasma energy is 3.75 eV (4.0 across c and 3.1 along c). The plasmon is given for light polarised across c, where the crystal conducts best. That polarisation's ε₁ first rises through zero at 2.53 eV, but with an ε₂ of 8.8 that is too damped to count as a plasmon. The lowest zero that is sharp, or has little loss, is the plasmon at 18.35 eV.", "For light polarised across c, the ε₂ of the transitions between bands is already over 1 at 0.3 eV, the lowest energy that is looked at, so no onset is given. A clear window, in which it stays under 1 just above the plasmon, is looked for only where the plasmon lies under 5 eV.", "At 633 nm, depending on the polarisation, it reflects 55% across c and 65% along c, a contrast of 10 points.", "Between 0.5 and 5 eV, a small sphere of it in water absorbs with its most prominent peak at 2.48 eV, where its cross-section for each volume is 33 μm² per μm³ and ε is −2.2 + 5.8i for the polarisation that absorbs most. By 5 eV that cross-section has risen further, to 44. The sphere's plasmon needs ε₁ near −3.5 and a small ε₂.", "From 7.18 eV to 8 eV, the highest that is looked at, ε₁ is negative for one polarisation and positive for another, and that is the widest of several such stretches. But to count as hyperbolic it has to be larger in size than ε₂ in both, and no such range is 0.05 eV wide. Within that stretch it comes nearest at 7.84 eV, where ε is −0.33 + 5.7i across c and 2.0 + 6.8i along c."]}, "run_times": {"this_property": ["r²SCAN single point with independent-particle optics (10 atoms, 384 k-points, 192-point k-mesh for the optics, 134 bands, k·p interpolation between the k-points): 93 s on 4 vCPUs (AMD EPYC)."]}}